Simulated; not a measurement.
{"guest": "Ag", "face": "NiSi(111)", "about": "Ag in place of Ni, from the face inwards. That bears on whether it gathers at the face of a growing film of NiSi, or is buried in it. The face was cut from the crystal with a = 5.16, b = 3.36, c = 5.60 Å, with Ni and Si outermost.", "method": "Plane-wave PAW DFT in VASP 6.6.1, with its usual datasets at 450 eV. rev-vdW-DF2 made the structures, from the proposals of the learned potential PET-MAD. RPBE, BEEF-vdW and r²SCAN+rVV10 are single points on those, with all lengths scaled to each one's own lattice. The face is an ideal one, in a small cell with no other defect, and energies are electronic unless they say otherwise. The slab is Ni36Si40, 10.7 Å thick with its lowest 26 atoms held, in a cell of 0.77 nm² by 24.3 Å. Its k-mesh is 2×3 shifted for structures and 4×5 shifted for energies, which are extrapolated from a Gaussian smearing of 0.2 eV, and have a dipole correction. The slab's runs have no spin, and each state was tested for a magnet from one start in rev-vdW-DF2. As the clean slab relaxed, an atom moved by 0.33 Å from the ideal cut. Against rev-vdW-DF2's, lengths are +1.0% in RPBE, +0.5% in BEEF-vdW, -0.8% in r²SCAN+rVV10. The guest is counted from solid Ag, and the atom that it replaces from ferromagnetic solid Ni, which needn't be in equilibrium with this compound.", "search": "One Ni atom was replaced in each of 4 of its planes. At each site, PET-MAD relaxed 32 starts up to 1.5 Å off the site, and DFT the lowest one or two that stayed within 2.4 Å of it and left the other atoms on theirs. Any structure in which whole planes of the film had slid was set aside, even if lower, since these values are for the unfaulted film. The guest may be lower between the atoms, on top of the face, or where a neighbour has filled the site, none of which is sought here, and nor is any barrier.", "known_errors": ["Our check against measurements, mostly quoted ones, had only lone atoms in pure metals, with no halogen and only two on a lattice site. It added the interstitials' zero-point energies. For the deepest H's energy against the enthalpy of solution in the bulk, in 14 cases (H), rev-vdW-DF2 was off by a mean 0.11 eV (24% of their mean size), and by 21% in the changes between them, which met our mark. The first figure is 42% in RPBE, 52% in BEEF-vdW and 23% in r²SCAN+rVV10. For the face's state against the deepest, beside the enthalpy of segregation, in 15 cases (C, S, Si and H), rev-vdW-DF2 was off by a mean 0.29 eV (23% of their mean size), and by 56% in the changes between them, which missed our mark. The first figure is 25% in RPBE, 25% in BEEF-vdW and 30% in r²SCAN+rVV10. Those on a lattice site were off by 0.70 eV (50%) and 0.75 eV (79%), against measurements that we had marked beforehand as weak.", "In random samples, the differences between a case's states and tops moved by a mean 0.01 eV (1% of their mean size) and at most 0.10 eV, in 174 cases, with two more k-points each way in rev-vdW-DF2. Lone atoms' formation energies then moved by a mean 0.01 eV (1% of their mean size) and at most 0.14 eV, in 171 cases. The Bader charges' grid wasn't tested.", "Our DFT code, a second code with its own datasets, differed on the energies between states and tops by a mean 0.02 eV (1% of their mean size) and at most 0.14 eV, in 122 cases, and in r²SCAN+rVV10 by a mean 0.02 eV (1% of their mean size) and at most 0.15 eV, in 122 cases. It didn't repeat the formation energies.", "On lattice sites, a larger slab moved those differences in rev-vdW-DF2 by a mean 0.11 eV (13% of their mean size) and at most 0.53 eV, in 18 cases, and the formation energies by a mean 0.09 eV (5% of their mean size) and at most 0.59 eV, in 20 cases.", "Between the atoms, a larger slab moved those differences in rev-vdW-DF2 by a mean 0.08 eV (4% of their mean size) and at most 0.37 eV, in 9 cases, and the formation energies by a mean 0.05 eV (4% of their mean size) and at most 0.20 eV, in 9 cases.", "With three times the starts, on the same potential, 1 of 119 states and 1 of 15 tops were new or over 0.05 eV lower."], "sites": [{"site_under_the_outermost_atoms_Å": 0.3, "the_guest_lies": "in the site", "formation_energy_eV": {"rev-vdW-DF2": 1.22, "RPBE": 1.13, "BEEF-vdW": 1.21, "r²SCAN+rVV10": 1.33, "range": "0.20 eV, 16% of their mean size", "signs": "agree"}, "energy_over_that_at_4.0_Å_eV": {"rev-vdW-DF2": -1.08, "RPBE": -1.2, "BEEF-vdW": -1.28, "r²SCAN+rVV10": -1.18, "range": "0.20 eV, 17% of their mean size", "signs": "agree"}, "in_rev-vdW-DF2": {"move_off_the_site_Å": 0.76, "height_over_the_clean_face's_outermost_atoms_Å": 0.43, "nearest_neighbours_Å": {"Si": [2.5, 2.52, 2.59, 2.7, 2.84], "Ni": [2.75]}, "bader_charge_e": -0.23, "largest_move_of_a_film_atom_Å": 0.4, "it_and_its_neighbours_Å": "Ag 0.00 0.00 0.43; Si -2.36 -0.41 -0.26; Si 2.47 -0.07 -0.08; Si 0.46 2.47 -0.21; Si 1.16 -2.23 -0.55; Ni -1.90 1.76 -0.50; Si 0.58 -0.13 -2.35"}}, {"site_under_the_outermost_atoms_Å": 0.5, "the_guest_lies": "in the site", "formation_energy_eV": {"rev-vdW-DF2": 0.98, "RPBE": 0.97, "BEEF-vdW": 1.05, "r²SCAN+rVV10": 1.05, "range": "0.08 eV, 8% of their mean size", "signs": "agree"}, "energy_over_that_at_4.0_Å_eV": {"rev-vdW-DF2": -1.32, "RPBE": -1.37, "BEEF-vdW": -1.44, "r²SCAN+rVV10": -1.46, "range": "0.14 eV, 10% of their mean size", "signs": "agree"}, "in_rev-vdW-DF2": {"move_off_the_site_Å": 0.43, "height_over_the_clean_face's_outermost_atoms_Å": -0.13, "nearest_neighbours_Å": {"Si": [2.55, 2.66, 2.7, 2.71, 2.73], "Ni": [2.67, 2.87, 2.91]}, "bader_charge_e": -0.17, "largest_move_of_a_film_atom_Å": 0.79, "it_and_its_neighbours_Å": "Ag 0.00 0.00 -0.13; Si -2.50 0.27 -0.55; Si 2.50 0.91 -0.18; Ni 2.26 -1.41 -0.27; Si -0.85 2.54 0.26; Si 0.13 0.74 -2.74; Si 0.38 -2.70 -0.15; Ni 1.02 2.40 -1.33; Ni 0.16 -1.56 -2.58"}}, {"site_under_the_outermost_atoms_Å": 1.7, "the_guest_lies": "in the site", "formation_energy_eV": {"rev-vdW-DF2": 2.03, "RPBE": 2.09, "BEEF-vdW": 2.2, "r²SCAN+rVV10": 2.22, "range": "0.19 eV, 9% of their mean size", "signs": "agree"}, "energy_over_that_at_4.0_Å_eV": {"rev-vdW-DF2": -0.28, "RPBE": -0.25, "BEEF-vdW": -0.29, "r²SCAN+rVV10": -0.29, "range": "0.04 eV, 14% of their mean size", "signs": "agree"}, "in_rev-vdW-DF2": {"move_off_the_site_Å": 0.14, "height_over_the_clean_face's_outermost_atoms_Å": -1.57, "nearest_neighbours_Å": {"Si": [2.43, 2.51, 2.56, 2.57, 2.57, 2.59], "Ni": [2.66, 2.7, 2.72, 2.83]}, "bader_charge_e": -0.46, "largest_move_of_a_film_atom_Å": 0.37, "it_and_its_neighbours_Å": "Ag 0.00 0.00 -1.57; Si 1.76 0.14 -3.24; Si -1.44 1.61 -2.84; Si -1.71 -1.68 -2.49; Si 0.29 -1.67 0.36; Si 0.58 1.96 -0.02; Si -1.84 1.01 -0.05; Ni 2.28 -1.35 -1.38; Ni 0.88 2.33 -2.60; Ni -1.97 -1.33 -0.25; Ni 0.06 -1.48 -3.98"}}, {"site_under_the_outermost_atoms_Å": 4.0, "the_guest_lies": "in the site", "formation_energy_eV": {"rev-vdW-DF2": 2.3, "RPBE": 2.34, "BEEF-vdW": 2.49, "r²SCAN+rVV10": 2.52, "range": "0.22 eV, 9% of their mean size", "signs": "agree"}, "in_rev-vdW-DF2": {"move_off_the_site_Å": 0.08, "height_over_the_clean_face's_outermost_atoms_Å": -3.89, "nearest_neighbours_Å": {"Si": [2.43, 2.48, 2.49, 2.51, 2.53, 2.58], "Ni": [2.68, 2.69, 2.7, 2.75]}, "bader_charge_e": -0.49, "largest_move_of_a_film_atom_Å": 0.22, "it_and_its_neighbours_Å": "Ag 0.00 0.00 -3.89; Si -1.81 -0.16 -2.28; Si -0.91 -1.80 -5.35; Si 1.40 -1.63 -2.62; Si -0.64 1.52 -5.78; Si 1.70 1.67 -3.07; Si 1.81 -1.00 -5.44; Ni 1.73 1.31 -5.47; Ni -0.93 -2.35 -2.95; Ni -2.33 1.35 -4.16; Ni -0.08 1.51 -1.59"}}], "doubts": ["Some of these results are doubtful; see the notes after them."], "notes_on_the_results": {"doubts": ["The state at 1.7 Å isn't the lowest that was found. A structure with the guest over 2.4 Å from the site lies 0.47 eV lower, in rev-vdW-DF2 on the structures' mesh, and such structures weren't sought for themselves."]}, "run_times": ["a search with the learned potential PET-MAD, 5 runs (76 atoms): 60 to 134 s each on 16 vCPUs (AMD EPYC).", "rev-vdW-DF2 single point on a slab in our DFT code, 5 runs (76 atoms): 42 to 120 s each on 16 vCPUs (AMD EPYC, Intel Xeon).", "r²SCAN+rVV10 single point on a slab in our DFT code, 5 runs (76 atoms): 100 to 229 s each on 16 vCPUs (AMD EPYC, Intel Xeon)."]}